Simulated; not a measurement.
{"step": "CH3C(C)(CH2)NH2* → CH3C(CH2)NH2* + C*", "face": "Pt(111)", "about": "Part of a network of reactions for the thermal atomic layer deposition of Pt on itself. The slab was cut from the crystal at rev-vdW-DF2's lattice (a = 3.954 Å), and is 6.8 Å thick, with its lowest 50% of atoms held. In rev-vdW-DF2's tests of this slab with Cl, CO and an adatom, a finer k-mesh than the energies' moved an energy of adsorption by up to 0.02 eV (1.5%), a wider cell (where the site was the same) by 0.03 eV (1.7%), and more held layers by 0.04 eV (2.7%), where the percentages are of those energies' mean size.", "method": "Plane-wave PAW DFT in our DFT code. rev-vdW-DF2 made the structures and vibrations, from starts that learned potentials proposed, and r²SCAN+rVV10, optB88-vdW and RPBE are single points on those structures. optB88-vdW is close kin to rev-vdW-DF2, so their agreement shows little, and RPBE has no dispersion, so it binds large fragments too weakly. A star marks what is adsorbed. Each fragment is alone in its cell on a clean face, where a film that grows is crowded and rough. Energies are electronic, with no zero-point energy unless they say so. The slab is Pt76, with its lowest 38 atoms held, in a cell of 1.29 nm² by 25 Å, with a dipole correction. Its k-mesh is 2×2 shifted for structures and 3×3 shifted for energies, which are extrapolated from a Gaussian smearing of 0.2 eV. Each energy had a search for lower electronic states. rev-vdW-DF2's also tested for a magnet, and the other methods have spin only where it found one. Wavenumbers are with the slab held still, so by the reduced mass the stretch of a bond to one of its atoms is too low, by up to about half where that atom is much the lighter. Reactants and products are each at their lowest found, and apart, from runs that aren't among those timed here. Atoms count as bonded within 1.22 times the sum of their covalent radii plus 0.1 Å, and hollows of different stacking aren't told apart.", "search": "The learned potential PET-MAD began 18 scans and 40 guesses with the bonds half made, and refined the lowest, which it also tried at 24 other places. Another learned potential climbed from 32 copies of the lowest tops. DFT tried 3 of the lowest paths, and a lower one may exist. Moves between sites and conformers are taken to be faster than the step. One calculator jumped between all these structures, which is the likely cause of any warning on its trajectory's energy.", "known_errors": ["Against 15 barriers of small molecules on Ru, Rh, Ir and NiAl, derived from measurements (three are those of functionals that match molecular beams, one of them RPBE), the mean absolute error was 0.41 eV (46% of the mean size) in rev-vdW-DF2, 0.50 (55%) in r²SCAN+rVV10, 0.35 (39%) in optB88-vdW and 0.16 (18%) in RPBE. On average rev-vdW-DF2 put the 7 from the gas 0.56 eV (77%) too low, the 5 splittings on the surface 0.29 eV (31%) too low and the 3 recombinations 0.28 eV (22%) too high. In rev-vdW-DF2, 29 differences between them of over 0.2 eV (0.87 on average) were 58% off, and 86% had the right sign. So rev-vdW-DF2 missed our pass mark (0.2 eV and 25%, with differences under 50% off and 85% right in sign). RPBE met it. Trends between faces are barely tested. No measured case had a halogen, a precursor or a large ligand, or was on Mo or a silicide.", "A random 162 steps were searched again on PET-MAD alone, about three times as hard and from another seed. In rev-vdW-DF2 its top was over 0.1 eV lower (about 14% of a typical barrier) in 24, and that much higher in 11. Only 10 of the lower ones were converged saddles that lead to the products, and those were at most 0.5 eV lower.", "As a test of the program alone, VASP made r²SCAN+rVV10 single points on the same structures for 1099 steps of smaller fragments without spin. Its barriers differed from our DFT code's by a mean 0.004 eV (0.6% of their mean size), and by at most 0.03."], "outcome": "The top is a saddle that was converged on DFT's forces, with a negative curvature along its mode. DFT relaxations from its two sides gave the structures before and after it. Those could stop at 0.05 eV/Å, so either may be a shelf and no true minimum.", "top_above_the_reactants_eV": {"rev-vdW-DF2": 0.63, "r²SCAN+rVV10": 0.68, "optB88-vdW": 0.57, "RPBE": 0.43, "range": "0.25 eV, 43% of their mean size (0.11 eV without RPBE)"}, "reaction_energy_eV": {"rev-vdW-DF2": -0.49, "r²SCAN+rVV10": -0.69, "optB88-vdW": -0.48, "RPBE": -0.36, "range": "0.33 eV, 65% of their mean size (0.21 eV without RPBE)", "signs": "agree"}, "rates": {"about": "By transition-state theory, at kT/h over the highest in free energy of the top and the two sides, with no tunnelling, diffusion or count of equivalent paths. Where two fragments meet, a constant is per site, and is to be multiplied by both coverages. The adsorbate's atoms vibrate harmonically on a rigid slab, with imaginary modes and those under 50 cm⁻¹ raised to that, which understates the entropy of what is loosely bound.", "°C": [200, 300, 400], "forward": {"rev-vdW-DF2_zero_point_change_to_the_top_eV": -0.07, "rev-vdW-DF2_prefactor_over_the_top_at_300_°C_per_s": "1.0e+14", "log10_rate_constant_per_s": {"rev-vdW-DF2": [8.0, 9.1, 9.9], "r²SCAN+rVV10": [7.4, 8.7, 9.5], "optB88-vdW": [8.6, 9.6, 10.3], "RPBE": [10.1, 10.8, 11.4], "range": [2.7, 2.1, 1.9], "range_without_RPBE": [1.2, 0.9, 0.8]}}, "backward": {"rev-vdW-DF2_zero_point_change_to_the_top_eV": -0.04, "rev-vdW-DF2_prefactor_over_the_top_at_300_°C_per_s": "1.1e+14", "log10_rate_constant_per_s": {"rev-vdW-DF2": [2.5, 4.6, 6.1], "r²SCAN+rVV10": [-0.1, 2.4, 4.2], "optB88-vdW": [3.2, 5.2, 6.6], "RPBE": [6.0, 7.5, 8.5], "range": [6.1, 5.1, 4.3], "range_without_RPBE": [3.3, 2.8, 2.4]}}}, "in_rev-vdW-DF2": {"apart": {"CH3C(C)(CH2)NH2*": "C to 3 Pt; C to 1 Pt; N to 1 Pt", "CH3C(CH2)NH2*": "C to 1 Pt (×2); N to 1 Pt", "C*": "C to 3 Pt"}, "along_the_path": {"before": {"eV_against_the_top_on_the_structures_mesh": -0.61, "parting_C1–C2_Å": 1.53, "bonded": "C to 3 Pt; C to 1 Pt"}, "top": {"eV_against_the_top_on_the_structures_mesh": 0.0, "parting_C1–C2_Å": 2.11, "bonded": "C to 3 Pt; C to 1 Pt"}, "after": {"eV_against_the_top_on_the_structures_mesh": -0.43, "parting_C1–C2_Å": 2.87, "bonded": "C to 3 Pt; C to 1 Pt"}}, "at_the_top": {"bonds_to_the_slab_Å": {"C1–Pt(s)": [1.92, 1.92, 2.02], "C3–Pt(s)": [2.11]}, "own_bonds_Å": {"C2–C3": 1.48, "C2–C6": 1.5, "C2–N10": 1.35}, "bader_charge_e": 0.14, "bader_charges_e": {"C1": -0.3, "C2": 0.51, "C3": -0.04, "C6": 0.04, "N10": -1.08}, "work_function_eV": {"clean": 5.95, "with_it": 4.79}, "d_band_centre_of_the_bonded_atoms_when_clean_eV": -2.18, "largest_move_of_a_slab_atom_Å": 0.36, "wavenumbers_cm-1": "401i 49 88 113 170 199 249 380 435 441 472 523 602 628 666 747 815 977 991 1016 1039 1050 1328 1359 1383 1413 1430 1445 1607 2928 2984 3005 3045 3059 3348 3497", "structure_Å": "C1 0.00 0.00 0.96; C2 0.80 -0.15 2.91; C3 2.11 0.29 2.39; H4 2.94 -0.39 2.64; H5 2.34 1.33 2.65; C6 -0.10 0.82 3.62; H7 0.26 0.94 4.65; H8 -1.14 0.47 3.64; H9 -0.08 1.80 3.12; N10 0.68 -1.45 3.26; H11 1.25 -2.13 2.75; H12 -0.25 -1.79 3.50; Pt(s) -0.61 -1.58 0.06; Pt(s) -0.95 1.43 0.09; Pt(s) 1.89 0.24 0.30"}}, "run_times": ["a search for a fragment's poses with the learned potential PET-MAD (88 atoms): 403 s on 16 vCPUs (AMD EPYC).", "a search for a step's saddles with the learned potential PET-MAD (88 atoms): 1,245 s on 16 vCPUs (AMD EPYC).", "rev-vdW-DF2 search for a saddle and its ends in our DFT code, with the learned potential PET-MAD choosing the steps (88 atoms): 989 s on 16 vCPUs (AMD EPYC).", "rev-vdW-DF2 relaxation of a slab in our DFT code (76 atoms): 85 s on 16 vCPUs (Intel Xeon).", "rev-vdW-DF2 single point on a slab in our DFT code, with a search for lower electronic states, 3 runs (76 to 88 atoms): 26 to 663 s each on 16 vCPUs (AMD EPYC).", "r²SCAN+rVV10 single point on a slab in our DFT code, with a search for lower electronic states, 2 runs (76 to 88 atoms): 201 to 298 s each on 16 vCPUs (AMD EPYC).", "optB88-vdW single point on a slab in our DFT code, with a search for lower electronic states, 2 runs (76 to 88 atoms): 96 to 106 s each on 16 vCPUs (AMD EPYC).", "RPBE single point on a slab in our DFT code, with a search for lower electronic states, 2 runs (76 to 88 atoms): 88 to 439 s each on 16 vCPUs (Intel Xeon).", "searches for saddles and their ends with a learned potential, and not DFT (88 atoms): 23 s on one shared H100.", "rev-vdW-DF2 force constants of an adsorbate by finite differences in our DFT code, 2 runs (88 atoms): 865 to 954 s each on 16 vCPUs (AMD EPYC, Intel Xeon)."]}